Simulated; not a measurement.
{"molecule": "Mo(NtBu)H", "what": "The cross section and rate for the ionisation of (tert-butylimido)hydridomolybdenum by electrons, with its polarisability, in the gas", "formula": "C4H10MoN", "ligands": {"NtBu": "tert-butylimido"}, "about": "Each species is calculated as one molecule in vacuum, in its lowest form found. Molecules are chosen to fill series, and some have never been made.", "series": ["The ions of M(NtBu)H, in the gas", "The ions of Mo(NtBu)X, in the gas", "The ions of Mo(NtBu)ₙH, in the gas", "The ions of Mo(NtBu)Hₙ, in the gas"], "method": {"structure": "The lowest form found of the neutral, a quartet, from starts that the learned potential OrbMol-v2 proposed. It was relaxed in ωB97X-D3(BJ), in PySCF.", "cross_section": "The binary-encounter-Bethe (BEB) model of Kim and Rudd (Phys. Rev. A 50, 3954), a formula with no fitted constant, on the binding and kinetic energies of Hartree–Fock orbitals from PySCF 2.15.1. Those are in def2-TZVP. The level with the largest share (96%) of the orbital that ωB97X-D3(BJ)'s ion lacks is moved to ωB97M-V's vertical ionisation energy, as is any that lies above that, and the others keep Hartree–Fock's energies, which are often too deep. The rates depend strongly on those levels, so they're rougher than the peak. It's the total over all the ions that a collision gives, but leaves out excitation followed by autoionisation. Orbitals of like energies are listed together. Atoms beyond Ne have that basis uncontracted, and SBKJC core potentials, after Huo and Kim (Chem. Phys. Lett. 319, 576). Ionisation from those cores is left out.", "on_G₀W₀'s_levels": "The same sum, on ωB97X-D3(BJ)'s orbitals in that basis, with their binding energies from PySCF's G₀W₀ (density-fitted, by analytic continuation), and with no level moved. Each estimates a band of the photoelectron spectrum, without spin–orbit coupling, though beyond about 20 eV a real band often breaks up into satellites. Levels that DFT puts deeper than 40 eV only keep DFT's energies, and are marked so. A level's make-up is Löwdin's, in the free atoms' orbitals. Each spin has levels of its own, which only roughly stand for the ion's multiplets.", "dipole_and_polarisability": "ωB97M-V without its VV10 term, in PySCF, with all electrons in x2c-TZVPPall and diffuse functions. The polarisability is the electronic part alone, from the dipole in small static fields."}, "checks_against_measurements": ["On 1 measured peak cross section of a transition metal's compound, BEB on Hartree–Fock's levels is off by 0.30 Å² (2.0%), but that is too few to judge. BEB on G₀W₀'s levels is off by 9.7%.", "The rates, and the cross sections away from the peak, aren't checked.", "On 23 measured first photoelectron bands of transition metals' compounds (mostly closed shells), G₀W₀ is off by a mean of 0.25 eV (2.6%) and at most 0.7 eV, which passes the limit of 5% that was set beforehand. Their deeper levels aren't checked.", "On 16 measured polarisabilities (of hydrides, halides, three metallocenes and OsO4), ωB97M-V is off by a mean of 0.31 Å³ (3.6%), which passes the limit of 6% that was set beforehand, as do its trends. It had no case like this one, so this counts as unchecked."], "doubts": ["Some of these results are doubtful; see the notes after them."], "vertical_ionisation_energy_eV": {"ωB97M-V": 7.42, "PBE0-D3(BJ)": 7.47, "r²SCAN-D4": 7.52, "B2GP-PLYP-D3(BJ)": 7.56, "CCSD(T)": 7.49}, "Hartree–Fock_orbitals_[binding_eV,kinetic_eV,electrons]": [[8.3, 33.8, 1, "moved to the ionisation energy"], [8.9, 28.4, 1], [10.4, 19.8, 1], [10.6, 50.2, 1], [10.9, 48.7, 2], [11.5, 35.3, 1], [11.7, 43.3, 1], [12.0, 43.0, 1], [13.2, 33.5, 2], [13.7, 34.2, 2], [13.9, 39.2, 2], [14.1, 28.5, 2], [15.0, 27.1, 3], [15.2, 28.1, 1], [16.6, 27.1, 3], [16.9, 29.3, 1], [17.1, 33.0, 2], [20.0, 42.2, 2], [25.5, 34.8, 4], [25.9, 47.6, 1], [27.5, 47.1, 1], [31.1, 39.9, 1], [32.3, 47.4, 1], [46.2, 51.2, 2], [48.4, 48.9, 1], [53.0, 49.3, 3], [78.9, 33.0, 1], [83.5, 32.4, 1], [305.7, 435.9, 8], [423.4, 602.0, 2]], "BEB_cross_section_Å²": {"8 eV": 0.0742, "10 eV": 0.448, "12 eV": 1.18, "15 eV": 2.98, "20 eV": 6.89, "30 eV": 12.4, "50 eV": 16.8, "70 eV": 17.8, "100 eV": 17.3, "200 eV": 13.7, "500 eV": 8.08, "1000 eV": 4.9}, "its_peak": {"eV": 74, "Å²": 17.8}, "BEB_rate_coefficient_for_Maxwellian_electrons_m³_per_s": {"kT = 2 eV": {"value": 7e-16, "with_the_methods'_highest_and_lowest_ionisation_energies": [6.7e-16, 7e-16]}, "kT = 3 eV": {"value": 4.6e-15, "with_the_methods'_highest_and_lowest_ionisation_energies": [4.4e-15, 4.6e-15]}, "kT = 5 eV": {"value": 2.6e-14, "with_the_methods'_highest_and_lowest_ionisation_energies": [2.6e-14, 2.6e-14]}, "kT = 10 eV": {"value": 1.3e-13, "with_the_methods'_highest_and_lowest_ionisation_energies": [1.3e-13, 1.3e-13]}}, "on_G₀W₀'s_levels": {"G₀W₀_levels_[binding_eV,kinetic_eV,electrons,make-up]": [[7.6, 35.1, 1, "45% Mo 4d, 34% Mo 5s"], [8.2, 40.1, 1, "56% Mo 4d"], [8.6, 52.3, 1, "99% Mo 4d"], [9.3, 31.5, 1, "40% H 1s, 38% N 2p"], [9.7, 39.5, 1, "42% Mo 4d, 24% H 1s"], [10.0, 44.3, 1, "50% N 2p, 24% Mo 4d"], [10.2, 44.1, 1, "40% Mo 4d, 38% N 2p"], [10.4, 35.1, 1, "30% H 1s, 30% Mo 4d"], [10.8, 36.4, 1, "35% Mo 4d, 28% H 1s"], [12.4, 34.0, 4, "58% C 2p, 28% H 1s"], [12.7, 39.6, 2, "40% C 2p, 24% H 1s"], [13.2, 29.2, 2, "57% C 2p, 41% H 1s"], [14.0, 27.6, 4, "57% C 2p, 34% H 1s"], [15.3, 27.7, 4, "65% C 2p, 24% H 1s"], [15.5, 34.0, 2, "48% C 2p"], [17.7, 42.9, 2, "29% C 2p, 22% H 1s"], [22.4, 35.6, 4, "47% C 2s, 32% H 1s"], [22.9, 48.7, 2, "32% N 2s, 24% C 2s"], [26.7, 43.1, 2, "47% C 2s, 23% N 2s"], [43.4, 50.8, 2, "100% Mo 4p", "DFT's"], [45.0, 49.1, 1, "94% Mo 4p", "DFT's"], [46.2, 49.8, 3, "98% Mo 4p", "DFT's"], [71.2, 33.1, 1, "97% Mo 4s", "DFT's"], [73.1, 33.0, 1, "97% Mo 4s", "DFT's"], [279.7, 435.5, 8, "99% C 1s", "DFT's"], [392.0, 601.3, 2, "100% N 1s", "DFT's"]], "BEB_cross_section_Å²": {"8 eV": 0.0453, "10 eV": 0.629, "12 eV": 1.82, "15 eV": 4.31, "20 eV": 8.99, "30 eV": 15.2, "50 eV": 19.8, "70 eV": 20.6, "100 eV": 19.9, "200 eV": 15.6, "500 eV": 9.1, "1000 eV": 5.5}, "its_peak": {"eV": 70, "Å²": 20.6}, "BEB_rate_coefficient_for_Maxwellian_electrons_m³_per_s": {"kT = 2 eV": 9.8e-16, "kT = 3 eV": 6.3e-15, "kT = 5 eV": 3.5e-14, "kT = 10 eV": 1.6e-13}, "agreement": "Its first level, at 7.61 eV, is 3% above ωB97M-V's vertical ionisation energy. Its peak is 16% above that on Hartree–Fock's levels, and its rate at kT = 3 eV is 38% above theirs."}, "in_ωB97M-V": {"dipole_moment_D": 1.29, "mean_polarisability_Å³": 17.2}, "atoms_in_ωB97X-D3(BJ)_Å": "Mo 0.000 0.000 0.000; C 1.688 2.093 -2.288; C 0.289 1.562 -2.629; C -0.711 2.718 -2.756; C 0.324 0.737 -3.922; N -0.180 0.690 -1.561; H 1.664 2.663 -1.347; H 2.061 2.753 -3.088; H 2.396 1.258 -2.166; H -0.412 3.397 -3.570; H -0.753 3.295 -1.819; H -1.720 2.334 -2.971; H -0.676 0.337 -4.151; H 1.020 -0.110 -3.819; H 0.656 1.361 -4.767; H 1.290 0.242 1.215", "notes_on_the_results": {"doubts": ["In the reference determinant of CCSD(T), Mo(NtBu)H⁺ at the neutral's structure is a mixture of spins (⟨S²⟩ is 2.19, against 2.00 for a pure triplet), which makes CCSD(T) and B2GP-PLYP-D3(BJ) less sure."]}, "run_times": ["ωB97X-D3(BJ) relaxations of a neutral species, with its vibrations, and its single points in four functionals and with spin–orbit coupling, and its ions at that structure, its Hartree–Fock orbitals and its dipole in small fields, in PySCF (16 atoms): 1,459 s on 8 vCPUs (AMD EPYC).", "ωB97X-D3(BJ) single points of a neutral and its cation, with the neutral's Hartree–Fock orbitals and G0W0 levels, in PySCF (16 atoms): 115 s on 8 vCPUs (Intel Xeon)."]}